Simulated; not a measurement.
{"formula": "CsCeCdSe3", "space_group": "Cmcm", "property": "a calculation that gave no result", "of": "relaxed structure and ground state", "method": {"name": "MS2", "program": "VASP 6.6.1", "in_general": "The crystal is relaxed with density functional theory in VASP, a plane-wave PAW code, using MS2, a meta-GGA functional, with spin. DFT starts from a learned potential's guess (PET-MAD or PET-OMat) where that lies near the starting structure, and from the starting structure too where the guess goes far. A few collinear magnetic orders are tried wherever a moment survives, and the relaxation keeps the starting symmetry unless such an order lowers it. All this is at 0 K, for perfectly ordered crystals, without zero-point energy, spin–orbit coupling, a Hubbard U or long-range dispersion forces. VASP gives the energies, forces and stresses, and our own optimiser moves the atoms and the cell, with the stress corrected for the finite cutoff. In our tests, runs on one structure settled in states up to 0.17 eV per atom apart, and volumes were up to 8% too small."}, "notes": ["Its times may leave out other runs that it had begun."], "structure": {"relaxed_in": null, "starting_structure": "a measured one from the Crystallography Open Database", "before_relaxation": {"space_group": "Cmcm", "cell": {"a": 4.388, "b": 15.758, "c": 11.424}, "sites": [["Cs", "4c", 0, 0.2578, 0.25], ["Ce", "4a", 0, 0, 0], ["Cd", "4c", 0, 0.5401, 0.25], ["Se", "4c", 0, 0.9396, 0.25], ["Se", "8f", 0, 0.3764, 0.5535]]}}, "notes_on_the_results": {"notes": ["The electrons settled in another state when the bands were calculated."]}, "run_times": {"this_calculation": ["VASP, MS2 single point, 8 runs (light settings): from 4.2 min (12 atoms, 24 k-points) to 54 min (12 atoms, 20 k-points, spin-polarised) on 4 vCPUs (Intel Xeon), summing to 3.7 h.", "VASP, MS2 single point, 8 runs (spin-polarised): from 11 min (24 atoms, 15 k-points, light settings) to 5.0 h (24 atoms, 36 k-points) on 16 vCPUs, summing to 14 h.", "The learned potential PET-OMat, finite-difference Hessian to precondition DFT's relaxation, 3 runs: from 11 s (24 atoms) to 18 s (12 atoms) on 4 vCPUs, summing to 41 s.", "VASP, MS2 relaxation, 2 runs (12 atoms, spin-polarised, 3 steps): 23 min (24 k-points) and 86 min (81 k-points) on 16 vCPUs (AMD EPYC).", "VASP, MS2 relaxation (24 atoms, 36 k-points, spin-polarised, 5 steps): 3.7 h on 32 vCPUs (AMD EPYC).", "VASP, MS2 single point, unfinished (24 atoms, 24 k-points, spin-polarised, light settings): 6.0 h on 16 vCPUs (AMD EPYC).", "VASP, MS2 single point with band energies, 3 runs (12 atoms, 81 k-points, spin-polarised): from 34 min (bands at 102 k-points) to 54 min (bands at 107 k-points) on 16 vCPUs (AMD EPYC), summing to 2.2 h.", "Together these used 521 vCPU-hours."]}}